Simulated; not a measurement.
{"formula": "Pd6InSb2", "space_group": "P-62m", "property": "Mössbauer parameters", "of": {"nucleus": "121Sb"}, "method": {"name": "r²SCAN", "program": "dft", "known_error": "In our tests its isomer shifts missed 16 measured ones by 0.5 mm/s on average, and its quadrupole couplings missed 83 measured ones of various elements, three of them Sb's, by 10% in the median."}, "notes": ["The parameters are for atoms at rest. Velocities are for the γ ray of 37.13 keV. The coupling is eQVzz, for the ground level's tabulated quadrupole moment Q of −543 mb (Stone, IAEA, INDC(NDS)-0833, 2021).", "The isomer shift is against InSb, from the density at the nucleus by a straight line that is fitted to the measured shifts of 16 sites. In our tests that line put InSb itself at +0.47 mm/s, and not at zero. How well it ranks similar crystals hasn't been tested.", "Spin–orbit coupling is left out, which can move the gradients at and beside In and Sb. In our tests it moved some heavy elements' by next to nothing, and Bi's in Bi₂Se₃ by over half."], "structure": {"cell": {"a": 7.371, "c": 3.287}, "sites": [["Pd", "3f", 0.3769, 0, 0], ["Pd", "3g", 0.7076, 0, 0.5], ["In", "1a", 0, 0, 0], ["Sb", "2d", "1/3", "2/3", 0.5]], "relaxed_in": "r²SCAN", "starting_structure": "a calculated one from the Alexandria database"}, "values": {"sites": {"Sb": {"isomer_shift_mm_per_s": 0.81, "quadrupole_coupling_mm_per_s": -7.7, "Vzz_1e21_V_per_m2": 17.6, "asymmetry": 0, "Vzz_axis": "along c"}}}, "ground_state": {"method": "r²SCAN", "program": "dft", "energy_above_hull_meV_per_atom": 14, "magnetic_order": "none"}, "notes_on_the_results": {"notes": ["By Löwdin's projections, Sb's valence shell holds 1.58 s and 3.28 p electrons, of which the p orbital along the axis of Vzz holds 0.99 electrons, and the two across it 1.14 each on average. These counts move charge from anions to cations, so they compare only between sites with like neighbours, and to about 0.03 electron. In our tests an imbalance of under 0.2 electron followed the gradient poorly. In a few test crystals an s electron was worth about −19 mm/s of shift, and a p electron +1."]}, "run_times": {"this_property": ["r²SCAN single point with electric field gradients (9 atoms, 3,025 k-points): 22 s on 16 vCPUs (AMD EPYC).", "r²SCAN single point with electric field gradients (9 atoms, 1,539 k-points): 41 s on 4 vCPUs (AMD EPYC).", "r²SCAN single point (9 atoms, 735 k-points): 32 s on 4 vCPUs (AMD EPYC).", "Together these used 11 vCPU-minutes."]}}